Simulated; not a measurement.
{"fragment": "CO2", "formula": "CO2", "face": "θ-CuAl₂(101)", "about": "Part of a network of reactions for the thermal atomic layer deposition of CuAl2 on itself. The slab was cut from the crystal at rev-vdW-DF2's lattice (a = 6.044, c = 4.870 Å), and is 6.3 Å thick, with its lowest 42% of atoms held and Al and Cu outermost. In rev-vdW-DF2 its surface energy is 20% above that of the lowest face that was tried, (001), at chemical potentials midway between those of the film's equilibria with its two neighbouring solids. In rev-vdW-DF2's tests of this slab with Cl, CO and an adatom, a finer k-mesh than the energies' moved an energy of adsorption by up to 0.03 eV (2.5%), a wider cell (where the site was the same) by 0.01 eV (1.1%), and more held layers by 0.11 eV (10.4%), where the percentages are of those energies' mean size. By rev-vdW-DF2's static energies this ending would take up more Al even at the film's Al-poor limit, so a lone fragment here binds to a face that would probably be partly covered. The film is taken to be this form of the crystal, though it may grow in another, or be amorphous.", "method": "Plane-wave PAW DFT. rev-vdW-DF2 made the structures and vibrations, from starts that learned potentials proposed, and r²SCAN+rVV10, optB88-vdW and RPBE are single points on those structures. optB88-vdW is close kin to rev-vdW-DF2, so their agreement shows little, and RPBE has no dispersion, so it binds large fragments too weakly. A star marks what is adsorbed. Each fragment is alone in its cell on a clean face, where a film that grows is crowded and rough. Energies are electronic, with no zero-point energy unless they say so. The slab is Al48Cu24, with its lowest 30 atoms held, in a cell of 1.41 nm² by 20 Å, with a dipole correction. Its k-mesh is 2×2 shifted for structures and 3×3 shifted for energies, which are extrapolated from a Gaussian smearing of 0.2 eV. Each energy had a search for lower electronic states. rev-vdW-DF2's also tested for a magnet, and the other methods have spin only where it found one. Free molecules and solids were relaxed in rev-vdW-DF2 too, in cells and meshes of their own, and each method has one cutoff for them and the slab. Atoms count as bonded within 1.22 times the sum of their covalent radii plus 0.1 Å, and hollows of different stacking aren't told apart. Wavenumbers are with the slab held still, so by the reduced mass the stretch of a bond to one of its atoms is too low, by up to about half where that atom is much the lighter.", "search": "The learned potential PET-MAD relaxed 112 starts, which were made by docking it at random sites. It then tried 64 changes to the lowest. Another learned potential relaxed 144 more starts. DFT relaxed 5 of the proposed structures.", "known_errors": ["Against 9 binding energies of H, O and small molecules on Ru, Rh and Ir, derived from measurements, the mean absolute error was 0.33 eV (29% of the mean size) in rev-vdW-DF2, 0.49 (43%) in r²SCAN+rVV10, 0.33 (29%) in optB88-vdW and 0.29 (25%) in RPBE. In rev-vdW-DF2, all of them were too strong. RPBE's error is mostly that of NH₃ and two alkanes, which it binds too weakly or not at all. In rev-vdW-DF2, 7 differences between them of over 0.2 eV (0.61 on average) were 25% off, and 100% had the right sign. So rev-vdW-DF2 missed our pass mark (0.2 eV and 25%, with differences under 50% off and 85% right in sign). Trends between faces are barely tested. No measured case had a halogen, a precursor or a large ligand, or was on Mo or a compound.", "A random 75 early fragments were searched again, about three times as hard and from another seed. In rev-vdW-DF2 that found a state over 0.1 eV lower (3% of a mean formation energy) in 6 of them, by at most 0.8 eV. The larger ones among them had had about 50 to 65 starts on PET-MAD, where later ones have 112."], "first_starts_that_became_something_else_on_PET-MAD": {"CO* + O*": 18}, "adsorption_energy_eV": {"reaction": "CO2(g) → CO2*", "rev-vdW-DF2": -0.74, "r²SCAN+rVV10": -0.84, "optB88-vdW": -0.82, "RPBE": 0.09, "range": "0.93 eV, 149% of their mean size (0.10 eV without RPBE)", "signs": "differ, but only by RPBE's"}, "formation_energy_eV": {"reaction": "2 H2O(g) + CH4(g) → CO2* + 4 H2(g)", "rev-vdW-DF2": 1.24, "r²SCAN+rVV10": 1.48, "optB88-vdW": 1.05, "RPBE": 2.11, "range": "1.06 eV, 72% of their mean size (0.43 eV without RPBE)", "signs": "agree"}, "desorption": {"about": "Whole, by detailed balance with an ideal gas, assuming that every collision sticks with no barrier, on 15 sites a nm². It may react sooner. The adsorbate's atoms vibrate harmonically on a rigid slab, with imaginary modes and those under 50 cm⁻¹ raised to that, which understates the entropy of what is loosely bound.", "°C": [200, 300, 400], "rev-vdW-DF2_zero_point_change_on_adsorbing_eV": -0.01, "free_energy_of_adsorption_at_10_Pa_eV": {"rev-vdW-DF2": [0.44, 0.69, 0.94], "r²SCAN+rVV10": [0.34, 0.59, 0.84], "optB88-vdW": [0.36, 0.61, 0.85]}, "log10_rate_constant_per_s": {"rev-vdW-DF2": [8.8, 10.1, 11.0], "r²SCAN+rVV10": [7.7, 9.2, 10.3], "optB88-vdW": [7.9, 9.4, 10.4], "range": [1.1, 0.9, 0.7]}, "unbound_at_this_structure_or_too_weakly_bound_for_a_rate_in": ["RPBE"]}, "in_rev-vdW-DF2": {"bonded": "O to 1 Al (×2); C to 1 Al", "bonds_to_the_slab_Å": {"O1–Al(s)": [1.87], "C2–Al(s)": [2.08], "O3–Al(s)": [1.88]}, "own_bonds_Å": {"O1–C2": 1.29, "C2–O3": 1.31}, "bader_charge_e": -1.83, "bader_charges_e": {"O1": -1.33, "C2": 0.81, "O3": -1.31}, "work_function_eV": {"clean": 4.6, "with_it": 4.68}, "largest_move_of_a_slab_atom_Å": 0.36, "wavenumbers_cm-1": "143 176 263 288 378 415 775 1131 1293", "poses_and_their_eV_above_it_on_the_structures_mesh": [["O to 1 Al (×2); C to 1 Al and 1 Cu", -0.02], ["O to 1 Al (×2); C to 1 Al", 0.0], ["O to 1 Al (×2); C to 2 Al and 1 Cu", 0.05]], "structure_Å": "O1 0.00 0.00 1.23; C2 0.28 1.19 0.82; O3 1.39 1.73 1.26; Al(s) -1.03 -1.07 0.09; Al(s) -0.85 2.25 -0.57; Al(s) 2.03 3.00 0.03"}, "run_times": ["a search for a fragment's poses with the learned potential PET-MAD (75 atoms): 414 s on 16 vCPUs (AMD EPYC).", "relaxations with a learned potential, and not DFT (75 atoms): 29 s on one shared H100.", "rev-vdW-DF2 relaxation of a slab, 6 runs (72 to 75 atoms): 53 to 205 s each on 16 vCPUs (Intel Xeon).", "rev-vdW-DF2 single point on a slab, with a search for lower electronic states, 4 runs (72 to 75 atoms): 13 to 566 s each on 16 vCPUs (AMD EPYC, Intel Xeon).", "r²SCAN+rVV10 single point on a slab, with a search for lower electronic states, 2 runs (72 to 75 atoms): 148 to 154 s each on 16 vCPUs (AMD EPYC, Intel Xeon).", "optB88-vdW single point on a slab, with a search for lower electronic states, 2 runs (72 to 75 atoms): 34 to 39 s each on 16 vCPUs (AMD EPYC).", "RPBE single point on a slab, with a search for lower electronic states, 2 runs (72 to 75 atoms): 50 to 51 s each on 16 vCPUs (Intel Xeon).", "rev-vdW-DF2 force constants of an adsorbate by finite differences in the DFT code (75 atoms): 219 s on 16 vCPUs (AMD EPYC)."]}